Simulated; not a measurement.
{"guest": "Br", "face": "Al₃Sc(111)", "about": "Br in place of Sc, from the face inwards. That bears on whether it gathers at the face of a growing film of Al3Sc, or is buried in it. The face was cut from the crystal with a = 4.09 Å, with Al and Sc outermost.", "method": "Plane-wave PAW DFT in VASP 6.6.1, with its usual datasets at 450 eV. rev-vdW-DF2 made the structures, from the proposals of the learned potential PET-MAD. RPBE, BEEF-vdW and r²SCAN+rVV10 are single points on those, with all lengths scaled to each one's own lattice. The face is an ideal one, in a small cell with no other defect, and energies are electronic unless they say otherwise. The slab is Al54Sc18, 12.0 Å thick with its lowest 24 atoms held, in a cell of 0.87 nm² by 25.3 Å. Its k-mesh is 2×2 shifted for structures and 4×4 shifted for energies, which are extrapolated from a Gaussian smearing of 0.2 eV, and have a dipole correction. The slab's runs have no spin, and each state was tested for a magnet from one start in rev-vdW-DF2. Against rev-vdW-DF2's, lengths are +1.1% in RPBE, +0.1% in BEEF-vdW, -0.3% in r²SCAN+rVV10. The guest is counted from HBr less ½ H2, in the gas, and the atom that it replaces from solid Sc, which needn't be in equilibrium with this compound.", "search": "One Sc atom was replaced in each of 3 of its planes. At each site, PET-MAD relaxed 32 starts up to 1.5 Å off the site, and DFT the lowest one or two that stayed within 2.4 Å of it and left the other atoms on theirs. Any structure in which whole planes of the film had slid was set aside, even if lower, since these values are for the unfaulted film. The guest may be lower between the atoms, on top of the face, or where a neighbour has filled the site, none of which is sought here, and nor is any barrier.", "known_errors": ["Our check against measurements, mostly quoted ones, had only lone atoms in pure metals, with no halogen and only two on a lattice site. It added the interstitials' zero-point energies. For the deepest H's energy against the enthalpy of solution in the bulk, in 14 cases (H), rev-vdW-DF2 was off by a mean 0.11 eV (24% of their mean size), and by 21% in the changes between them, which met our mark. The first figure is 42% in RPBE, 52% in BEEF-vdW and 23% in r²SCAN+rVV10. For the face's state against the deepest, beside the enthalpy of segregation, in 15 cases (C, S, Si and H), rev-vdW-DF2 was off by a mean 0.29 eV (23% of their mean size), and by 56% in the changes between them, which missed our mark. The first figure is 25% in RPBE, 25% in BEEF-vdW and 30% in r²SCAN+rVV10. Those on a lattice site were off by 0.70 eV (50%) and 0.75 eV (79%), against measurements that we had marked beforehand as weak.", "In random samples, the differences between a case's states and tops moved by a mean 0.01 eV (1% of their mean size) and at most 0.10 eV, in 174 cases, with two more k-points each way in rev-vdW-DF2. Lone atoms' formation energies then moved by a mean 0.01 eV (1% of their mean size) and at most 0.14 eV, in 171 cases. The Bader charges' grid wasn't tested.", "Our DFT code, a second code with its own datasets, differed on the energies between states and tops by a mean 0.02 eV (1% of their mean size) and at most 0.14 eV, in 122 cases, and in r²SCAN+rVV10 by a mean 0.02 eV (1% of their mean size) and at most 0.15 eV, in 122 cases. It didn't repeat the formation energies.", "On lattice sites, a larger slab moved those differences in rev-vdW-DF2 by a mean 0.11 eV (13% of their mean size) and at most 0.53 eV, in 18 cases, and the formation energies by a mean 0.09 eV (5% of their mean size) and at most 0.59 eV, in 20 cases.", "Between the atoms, a larger slab moved those differences in rev-vdW-DF2 by a mean 0.08 eV (4% of their mean size) and at most 0.37 eV, in 9 cases, and the formation energies by a mean 0.05 eV (4% of their mean size) and at most 0.20 eV, in 9 cases.", "With three times the starts, on the same potential, 1 of 119 states and 1 of 15 tops were new or over 0.05 eV lower."], "sites": [{"site_under_the_outermost_atoms_Å": 0.2, "the_guest_lies": "beside or over the vacancy, rather than in it", "formation_energy_eV": {"rev-vdW-DF2": 0.55, "RPBE": 0.96, "BEEF-vdW": 0.69, "r²SCAN+rVV10": 0.73, "range": "0.41 eV, 56% of their mean size", "signs": "agree"}, "energy_over_that_at_4.9_Å_eV": {"rev-vdW-DF2": -3.78, "RPBE": -3.93, "BEEF-vdW": -4.14, "r²SCAN+rVV10": -4.37, "range": "0.59 eV, 15% of their mean size", "signs": "agree"}, "in_rev-vdW-DF2": {"move_off_the_site_Å": 2.37, "height_over_the_clean_face's_outermost_atoms_Å": 1.61, "nearest_neighbours_Å": {"Al": [2.56, 2.56]}, "bader_charge_e": -0.82, "largest_move_of_a_film_atom_Å": 0.22, "it_and_its_neighbours_Å": "Br 0.00 0.00 1.61; Al 1.86 0.15 -0.14; Al -0.81 1.68 -0.14"}}, {"site_under_the_outermost_atoms_Å": 2.6, "the_guest_lies": "beside or over the vacancy, rather than in it", "formation_energy_eV": {"rev-vdW-DF2": 2.85, "RPBE": 3.53, "BEEF-vdW": 3.33, "r²SCAN+rVV10": 3.59, "range": "0.74 eV, 22% of their mean size", "signs": "agree"}, "energy_over_that_at_4.9_Å_eV": {"rev-vdW-DF2": -1.49, "RPBE": -1.36, "BEEF-vdW": -1.5, "r²SCAN+rVV10": -1.5, "range": "0.14 eV, 10% of their mean size", "signs": "agree"}, "in_rev-vdW-DF2": {"move_off_the_site_Å": 1.19, "height_over_the_clean_face's_outermost_atoms_Å": -1.49, "nearest_neighbours_Å": {"Al": [2.67, 2.81, 2.81, 2.84, 2.84, 3.14, 3.14]}, "bader_charge_e": -0.96, "largest_move_of_a_film_atom_Å": 0.84, "it_and_its_neighbours_Å": "Br 0.00 0.00 -1.49; Al 0.67 1.15 0.84; Al -0.27 2.54 -2.66; Al 2.34 1.03 -2.66; Al -2.09 -0.50 0.37; Al 0.61 -2.06 0.37; Al -2.75 1.03 -2.59; Al 2.27 -1.87 -2.59"}}, {"site_under_the_outermost_atoms_Å": 4.9, "the_guest_lies": "beside or over the vacancy, rather than in it", "formation_energy_eV": {"rev-vdW-DF2": 4.33, "RPBE": 4.89, "BEEF-vdW": 4.83, "r²SCAN+rVV10": 5.09, "range": "0.76 eV, 16% of their mean size", "signs": "agree"}, "in_rev-vdW-DF2": {"move_off_the_site_Å": 0.93, "height_over_the_clean_face's_outermost_atoms_Å": -4.26, "nearest_neighbours_Å": {"Al": [2.55, 2.58, 2.6, 2.62, 3.05, 3.07, 3.1], "Sc": [3.04]}, "bader_charge_e": -1.2, "largest_move_of_a_film_atom_Å": 0.4, "it_and_its_neighbours_Å": "Br 0.00 0.00 -4.26; Al 1.39 0.73 -2.24; Al -1.40 -0.85 -2.27; Al 0.35 2.44 -5.08; Al -2.34 0.87 -5.06; Sc -1.31 2.19 -2.61; Al 2.86 0.82 -4.92; Al 1.21 -2.16 -2.45; Al -2.19 -2.10 -4.91"}}], "run_times": ["rev-vdW-DF2 single points on a crystal at several volumes in VASP, 2 runs (2 to 4 atoms): 396 to 442 s each on 16 vCPUs (AMD EPYC).", "RPBE single points on a crystal at several volumes in VASP, 2 runs (2 to 4 atoms): 30 to 56 s each on 16 vCPUs (AMD EPYC).", "BEEF-vdW single points on a crystal at several volumes in VASP, 2 runs (2 to 4 atoms): 408 to 589 s each on 16 vCPUs (AMD EPYC).", "r²SCAN+rVV10 single points on a crystal at several volumes in VASP, 2 runs (2 to 4 atoms): 170 to 231 s each on 16 vCPUs (AMD EPYC).", "a search with the learned potential PET-MAD, 4 runs (72 atoms): 50 to 118 s each on 16 vCPUs (AMD EPYC, Intel Xeon).", "rev-vdW-DF2 relaxation of a slab in VASP, with the learned potential PET-MAD choosing the steps, 9 runs (72 atoms): 278 to 1,037 s each on 16 vCPUs (AMD EPYC).", "rev-vdW-DF2 single point on a slab in VASP, with Bader's charges by critic2, 7 runs (72 atoms): 484 to 744 s each on 16 vCPUs (AMD EPYC, Intel Xeon).", "RPBE, BEEF-vdW and r²SCAN+rVV10 single points on a slab in VASP, 4 runs (72 atoms): 3,068 to 7,544 s each on 16 vCPUs (Intel Xeon).", "rev-vdW-DF2 test for spin in VASP, 4 runs (72 atoms): 769 to 3,034 s each on 16 vCPUs (AMD EPYC, Intel Xeon).", "rev-vdW-DF2 relaxation of a molecule, and its single points in four functionals, in VASP, 2 runs (2 atoms): 132 to 145 s each on 16 vCPUs (AMD EPYC)."]}